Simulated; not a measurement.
{"formula": "La2Cu2Ge3", "space_group": "Cmcm", "property": "electric field gradients and quadrupole couplings", "method": {"name": "r²SCAN", "program": "dft", "known_error": "In our tests on 74 crystals, 83 quadrupole couplings of various elements lay typically 10% from the measured ones, and within 25% four times in five, though small ones can be far off."}, "notes": ["The gradients are for atoms at rest. Vzz is the tensor's principal value of largest size. A coupling is the size of eQVzz/h, for the isotope's tabulated quadrupole moment Q (Stone, IAEA, INDC(NDS)-0833, 2021). A site's number counts its element's sites in the structure's order.", "At La1, La2, Ge1 and Ge2, a coarser mesh of k-points may change the gradient by up to a quarter, or by 0.04 × 10²¹ V/m² where it is small."], "structure": {"cell": {"a": 4.485, "b": 18.624, "c": 6.861}, "sites": [["La", "4c", 0, 0.0517, 0.25], ["La", "4c", 0, 0.8373, 0.25], ["Cu", "8f", 0, 0.3143, 0.5694], ["Ge", "4c", 0, 0.2221, 0.25], ["Ge", "8f", 0, 0.4375, 0.0676]], "relaxed_in": "r²SCAN", "starting_structure": "a calculated one from the Alexandria database"}, "values": {"sites": {"La1": {"Vzz_1e21_V_per_m2": -4.19, "asymmetry": 0.49, "isotope": "139La", "quadrupole_coupling_size_MHz": 20.9, "highest_NQR_line_MHz": 4.36}, "La2": {"Vzz_1e21_V_per_m2": 5.99, "asymmetry": 0.08, "isotope": "139La", "quadrupole_coupling_size_MHz": 29.8, "highest_NQR_line_MHz": 6.38}, "Cu": {"Vzz_1e21_V_per_m2": -1.35, "asymmetry": 0.25, "Vzz_axis": "along c (towards a neighbouring Cu)", "isotope": "63Cu", "quadrupole_coupling_size_MHz": 7.2, "highest_NQR_line_MHz": 3.64}, "Ge1": {"Vzz_1e21_V_per_m2": -6.84, "asymmetry": 0.79, "isotope": "73Ge", "quadrupole_coupling_size_MHz": 32.4, "highest_NQR_line_MHz": 5.12}, "Ge2": {"Vzz_1e21_V_per_m2": -9.72, "asymmetry": 0.63, "isotope": "73Ge", "quadrupole_coupling_size_MHz": 46.0, "highest_NQR_line_MHz": 7.42}}}, "ground_state": {"method": "r²SCAN", "program": "dft", "energy_above_hull_meV_per_atom": 59, "magnetic_order": "none"}, "notes_on_the_results": {"notes": ["By Löwdin's projections, Cu's d orbitals hold 9.73 electrons, and dxy + dx²−y² − (dxz + dyz)/2 − dz² is 0.00, with z along the axis of Vzz. These counts move charge from anions to cations, so they compare only between sites with like neighbours, and to about 0.03 electron. A positive imbalance makes Vzz more positive, but uneven p orbitals, which aren't counted, often outweigh it."]}, "run_times": {"this_property": ["r²SCAN single point with electric field gradients, 2 runs (14 atoms): 21 s (360 k-points) and 22 s (756 k-points) on 16 vCPUs.", "r²SCAN single point (14 atoms, 360 k-points): 28 s on 16 vCPUs (Intel Xeon).", "Together these used 19 vCPU-minutes."]}}